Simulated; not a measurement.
{"formula": "CdZnGeSe4", "space_group": "I-4", "property": "effective masses", "method": {"name": "r²SCAN+rVV10 without spin–orbit coupling or phonons, as the bare bands' conductivity masses, averaged over each edge's carriers at 300 K", "program": "The DFT code and BoltzTraP2 26.3.1", "known_error": "In our tests against HSE06 with spin–orbit coupling, r²SCAN's mean masses were 8% off for the electrons of 12 semiconductors and 13% off for the holes of nine, which were mostly too light."}, "notes": ["A carrier's mass is the harmonic mean over directions.", "The distance to the next band is the least at one k-point, among the states within 0.1 eV of the edge.", "Spin–orbit coupling splits a degenerate valence top, and can make the holes' density-of-states mass lighter.", "The remaining notes are on the crystal's structure and ground state.", "The gap in r²SCAN+rVV10 is typically 20 to 30% too narrow, by our tests."], "structure": {"cell": {"a": 5.507, "c": 11.579}, "sites": [["Cd", "2a", 0, 0, 0], ["Zn", "2c", 0, 0.5, 0.25], ["Ge", "2d", 0, 0.5, 0.75], ["Se", "8g", 0.2109, 0.2279, 0.626]], "relaxed_in": "r²SCAN+rVV10", "starting_structure": "a calculated one, made by putting other elements into a structure from the Materials Project or the Crystallography Open Database and relaxing it with the learned potential PET-OMat"}, "values": {"electron_mass_mₑ": 0.17, "electron_masses_by_direction_mₑ": {"in the ab plane": 0.17, "along c": 0.18}, "electron_density_of_states_mass_mₑ": 0.16, "effective_density_of_conduction_states_at_300_K_per_cm3": 1.6e+18, "conduction_bottom_at": "Γ", "distance_to_the_next_conduction_band_eV": 1.29, "hole_mass_mₑ": 0.68, "hole_masses_by_direction_mₑ": {"in the ab plane": 0.6, "along c": 0.95}, "hole_density_of_states_mass_mₑ": 2.4, "effective_density_of_valence_states_at_300_K_per_cm3": 9.1e+19, "valence_top_at": "Γ", "distance_to_the_next_valence_band_eV": 0.0}, "ground_state": {"method": "r²SCAN+rVV10", "program": "dft", "energy_above_hull_meV_per_atom": 20, "magnetic_order": "none"}, "notes_on_the_results": {"notes": ["Two bands meet at the valence top, to within 5 meV."]}, "run_times": {"this_property": ["r²SCAN+rVV10 single point with band energies (7 atoms, 4×4×4 k-mesh, bands at 49 k-points): 17 s on 4 vCPUs (AMD EPYC).", "r²SCAN+rVV10 single point with band energies, 5 runs (7 atoms, 4×4×4 k-mesh): from 6 s (bands at 271 k-points) to 17 s (bands at 260 k-points) on 16 vCPUs, summing to 57 s.", "BoltzTraP2, band interpolation and Boltzmann transport (7 atoms, 4 bands, 804 irreducible k-points): 25 s on 4 vCPUs (Intel Xeon).", "Together these used 18 vCPU-minutes."]}}